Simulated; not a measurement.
{"formula": "Ca2IrGa3", "space_group": "P6_3/mmc", "property": "orbital make-up of the electronic states", "method": {"name": "r²SCAN, with Löwdin's projections of the states", "program": "our DFT code", "known_error": "In our tests on 61 crystals, our DFT code and VASP agreed within 0.05 eV on a centre and 1 point on a share nine times in ten, but another choice of orbitals often changes a share by 10 to 60% of itself, and typically moves a centre by 0.1 eV, or by 0.3 for an early metal's d and 0.7 for a metal's p."}, "notes": ["Our DFT code projects the states on free atoms' orbitals, made orthogonal by Löwdin's method, and our own script averages over energy, so counts and shares are approximate.", "A shell's centre is the mean energy of the middle 80% of its filled states, over all its element's atoms, and its marks are the means around their 10% and 90% points. Its count includes its share of the bonds, so a formally empty shell has one too.", "Energies are from the Fermi level, and states are counted down to −12 eV, or −17 for Ga 4s and Ga 4p. A shell may have gaps between its marks, so its centre is a mean and needn't be a level. Weight in a distant band can pull a mark far out, and the centre too.", "Densities of states are of both spins, and are converged to about 5%, except beside narrow peaks and in dips. Those at the Fermi level are averaged over about 0.1 eV, so beside a steep edge they take in its tail.", "The rest of the states lies in shells that aren't named, such as most elements' outer s, or in no orbital, as between the atoms. Most metals' empty p shells aren't projected on, so their neighbours' counts and shares take in part of that weight.", "The empty d shell of Ca is projected on for the shares, and not for the counts.", "The d shell of Ca is wide enough to take in part of the neighbours' states, so its weight at the Fermi level can be too high.", "These states are calculated without spin–orbit coupling, which would split Ir 5d."], "values": {"filled_shells": {"Ir 5d": {"electrons_per_atom": 8.2, "centre_eV": -2.49, "lower_mark_eV": -4.1, "upper_mark_eV": -1.2}, "Ga 4s": {"electrons_per_atom": 1.2, "centre_eV": -6.45, "lower_mark_eV": -9.5, "upper_mark_eV": -2.3}, "Ga 4p": {"electrons_per_atom": 2.6, "centre_eV": -2.92, "lower_mark_eV": -7.3, "upper_mark_eV": -0.5}}, "states_at_the_fermi_level_per_eV_per_atom": 0.39, "mean_states_per_eV_per_atom_in_ranges_from_the_fermi_level": {"−1.5 to 0 eV": 0.46, "−0.3 to 0 eV": 0.45, "0 to 0.3 eV": 0.34, "0 to 1.5 eV": 0.27}, "shares_at_the_fermi_level_percent": {"Ga 4p": 48, "Ca 3d": 22, "Ir 5d": 19, "Ga 4s": 4, "the rest": 7}, "states_at_the_fermi_level_per_eV_per_atom_of_its_element": {"Ca 3d": 0.26, "Ir 5d": 0.44, "Ga 4s": 0.029, "Ga 4p": 0.38}}, "structure": {"cell": {"a": 5.497, "c": 8.643}, "sites": [["Ca", "4f", "1/3", "2/3", 0.0528], ["Ir", "2a", 0, 0, 0], ["Ga", "6h", 0.838, 0.676, 0.25]], "relaxed_in": "r²SCAN", "starting_structure": "a calculated one from the Alexandria database"}, "ground_state": {"method": "r²SCAN", "program": "our DFT code", "energy_above_hull_meV_per_atom": 0, "magnetic_order": "none"}, "notes_on_the_results": {"notes": ["Within 1.5 eV of the Fermi level the density of states, per eV and atom and averaged over about 0.1 eV, is highest (0.66) at −1.00 eV. It stays above half of that from −1.23 to +0.18 eV. Within 1.5 eV of the Fermi level it is lowest (0.17) at +1.00 eV."]}, "run_times": {"this_property": ["Our DFT code, r²SCAN single point with density of states, 2 runs (12 atoms, 256 k-points, 1,568-point k-mesh for the density of states): 17 to 18 s each on 16 vCPUs (AMD EPYC).", "Of these, the runs added for the analysis of the shells (methods run: r²SCAN) used 4.8 vCPU-minutes.", "Of these, the runs added for the analysis of the Fermi level (methods run: r²SCAN) used 4.5 vCPU-minutes.", "A calculation may also rest on runs that weren't added for it."]}}